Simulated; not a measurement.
{"formula": "FeSe", "space_group": "P4/nmm", "property": "sound speeds, the Debye temperature, and rough estimates of the thermal conductivity", "method": {"name": "Christoffel's equation for sound, starting from the crystal as relaxed in rev-vdW-DF2", "program": "VASP 6.6.1", "run_in": "rev-vdW-DF2", "by_quantity": ["Debye temperature, longitudinal speed of sound, transverse speed of sound: rev-vdW-DF2, from the elastic constants"], "in_general": "The elastic constants, from strained cells in the ground state's own method, give the speeds and the Debye temperature. Cahill's model gives the conductivity of a glass, and Slack's formula a rough one for the crystal, with no scattering calculated and the anharmonicity guessed from Poisson's ratio. In our test on 51 measured crystals, with r²SCAN's elastic constants, Slack's was typically off by a factor of 2.6, either way. The ground state's own program gives the stresses. Our own scripts fit the elastic constants to them, and apply the published formulas.", "caveats": ["The ground state's runs didn't search the filling of the open d or f shell, so a state of lower energy, perhaps with a gap, may have been missed."]}, "values": {"longitudinal_sound_speed_of_a_polycrystal_in_km/s": 3.22, "shear_sound_speed_of_a_polycrystal_in_km/s": 1.98, "Debye_mean_of_the_sound_speeds_in_km/s": 2.04, "highest_sound_speed_in_any_direction_in_km/s": 4.29, "lowest_sound_speed_in_any_direction_in_km/s": 1.49, "acoustic_impedance_of_a_polycrystal_in_MRayl": 19.5, "Debye_temperature_from_the_elastic_constants_in_K": 229, "least_lattice_thermal_conductivity_at_300_K_by_Cahill's_model_in_W/(m_K)": 0.55, "lattice_thermal_conductivity_at_300_K_by_Slack's_formula_in_W/(m_K)": null}, "structure": {"origin_choice": 2, "cell": {"a": 3.639, "c": 5.59}, "sites": [["Fe", "2a", 0.75, 0.25, 0], ["Se", "2c", 0.25, 0.25, 0.2629]], "relaxed_in": "rev-vdW-DF2", "starting_structure": "a measured one from the Crystallography Open Database"}, "notes_on_the_results": {"notes": ["Sound, from the elastic constants by VASP's rev-vdW-DF2: in a polycrystal 3.22 km/s lengthwise and 1.98 in shear, from a bulk modulus of 31.3 GPa, a shear modulus of 23.7 GPa and a density of 6.05 g/cm³. Its acoustic impedance is 19.5 MRayl.", "The three waves' speeds in km/s are 3.81, 3.12 and 1.49 along a; 2.41, 1.49 and 1.49 along c. Over all directions they range from 1.49 to 4.29.", "Debye temperature: 229 K, from a mean speed of 2.04 km/s, which is over the single crystal's directions and weights the slowest waves most.", "Cahill's model gives 0.55 W/(m K) at 300 K for the conductivity that its lattice would have as a glass, which is roughly the least that it could have.", "In rev-vdW-DF2 it is a metal, whose electrons carry and scatter heat, so Slack's estimate is left out."]}, "run_times": {"this_calculation": ["The learned potential PET-OMat, finite-difference Hessian to precondition DFT's relaxation, 7 runs (8 atoms): 10 to 13 s each on 4 vCPUs (Intel Xeon), summing to 75 s.", "VASP, rev-vdW-DF2 relaxation in a fixed cell for the elastic constants, 7 runs (8 atoms, 2,028 k-points, spin-polarised): from 25 min (3 steps) to 2.6 h (5 steps) on 16 vCPUs, summing to 13 h.", "Together these used 215 vCPU-hours."]}}